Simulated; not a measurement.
{"formula": "Be4Si2O7(OH)2", "space_group": "Cmc2_1", "property": "the elastic constants, and the bulk, shear and Young's moduli", "method": {"name": "small strains, starting from the crystal as relaxed in r²SCAN+D4", "program": "our DFT code", "run_in": "r²SCAN+D4", "as_run": ["Our DFT code strained the relaxed crystal, in r²SCAN+D4."], "by_quantity": ["bulk modulus: r²SCAN+D4, Hill's mean"], "in_general": "The cell is strained slightly along each independent direction, its atoms are relaxed, and the elastic constants are read from the stresses, in the ground state's own method and magnetic order. The moduli are Hill's means for a dense polycrystal at 0 K. They say how a perfect crystal gives at first, and nothing of when it yields or breaks. Our DFT code, VASP or ABINIT gives the forces and stresses, and our own scripts fit the constants to them. Outside our DFT code they also relax the atoms, and they correct VASP's stress for its cutoff."}, "notes": ["Our DFT code strained the relaxed crystal, in r²SCAN+D4."], "values": {"bulk_modulus_in_GPa": 75, "shear_modulus_in_GPa": 81, "Young's_modulus_in_GPa": 178}, "structure": {"cell": {"a": 8.664, "b": 15.118, "c": 4.547}, "sites": [["Be", "8b", 0.1713, 0.0535, 0], ["Be", "8b", 0.173, 0.2792, 0.4952], ["H", "4a", 0, 0.1356, 0.7892], ["H", "4a", 0, 0.1982, 0.2765], ["Si", "8b", 0.1746, 0.3864, 0.9967], ["O", "4a", 0, 0.0914, 0.9427], ["O", "4a", 0, 0.2418, 0.4325], ["O", "4a", 0, 0.4181, 0.9316], ["O", "8b", 0.2046, 0.2901, 0.8459], ["O", "8b", 0.206, 0.0431, 0.3508], ["O", "8b", 0.2078, 0.3761, 0.3466]], "relaxed_in": "r²SCAN+D4", "starting_structure": "a measured one from the Crystallography Open Database"}, "notes_on_the_results": {"notes": ["Elastic constants in GPa (atoms relaxed under strains of about 1%, x along a and y in the plane of a and b): C₁₁ = 224, C₁₂ = 5.5, C₁₃ = 23.9, C₂₂ = 147, C₂₃ = 12.8, C₃₃ = 243, C₄₄ = 98.0, C₅₅ = 60.4, C₆₆ = 65.4.", "A polycrystal, by Hill's mean: bulk modulus 75.3 GPa, shear modulus 80.5 GPa, Young's modulus 178 GPa, Poisson's ratio 0.11.", "A scan of these strained cells with the program dftd4 found no sharp step in D4."]}, "run_times": {"this_calculation": ["Our DFT code, r²SCAN+D4 relaxation in a fixed cell for the elastic constants, 7 runs (34 atoms, 64 k-points): from 16 s (6 steps) to 37 s (5 steps) on 16 vCPUs, summing to 2.5 min.", "dftd4, D4 dispersion coefficients under strain (34 atoms): 2 s on 4 vCPUs (AMD EPYC).", "Together these used 40 vCPU-minutes."]}}